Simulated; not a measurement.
{"formula": "K2LaAcS4", "space_group": "P2/m", "property": "effective masses", "method": {"name": "r²SCAN+rVV10 without spin–orbit coupling or phonons, as the bare bands' conductivity masses, averaged over each edge's carriers at 300 K", "program": "The DFT code and BoltzTraP2 26.3.1", "known_error": "In our tests against HSE06 with spin–orbit coupling, r²SCAN's mean masses were 8% off for the electrons of 12 semiconductors and 13% off for the holes of nine, which were mostly too light."}, "notes": ["A carrier's mass is the harmonic mean over directions.", "The distance to the next band is the least at one k-point, among the states within 0.1 eV of the edge.", "Spin–orbit coupling on its heavy atoms can change the masses markedly.", "Coordinates of k are in the reciprocal axes of the conventional cell.", "The remaining notes are on the crystal's structure and ground state.", "The gap in r²SCAN+rVV10 is typically 20 to 30% too narrow, by our tests."], "structure": {"cell": {"a": 7.521, "b": 4.341, "c": 7.693, "beta": 109.01}, "sites": [["K", "1a", 0, 0, 0], ["K", "1e", 0.5, 0.5, 0], ["La", "1f", 0, 0.5, 0.5], ["Ac", "1g", 0.5, 0, 0.5], ["S", "2m", 0.2313, 0, 0.7131], ["S", "2n", 0.2542, 0.5, 0.2831]], "relaxed_in": "r²SCAN+rVV10", "starting_structure": "a calculated one from the Alexandria database"}, "values": {"electron_mass_mₑ": 0.7, "electron_masses_by_direction_mₑ": {"at 5° from [10−1]": 0.63, "along b": 0.73, "at 4° from [101]": 0.77}, "electron_density_of_states_mass_mₑ": 0.97, "effective_density_of_conduction_states_at_300_K_per_cm3": 2.4e+19, "conduction_bottom_at": "zone-boundary point k = (0.5, 0.5, −0.5)", "distance_to_the_next_conduction_band_eV": 0.04, "hole_mass_mₑ": 2.5, "hole_masses_by_direction_mₑ": {"along a": 2.0, "along b": 2.1, "normal to the ab plane": 4.9}, "hole_density_of_states_mass_mₑ": 3.9, "effective_density_of_valence_states_at_300_K_per_cm3": 1.9e+20, "valence_top_at": "Γ", "distance_to_the_next_valence_band_eV": 0.0}, "ground_state": {"method": "r²SCAN+rVV10", "program": "dft", "energy_above_hull_meV_per_atom": 4, "magnetic_order": "none"}, "run_times": {"this_property": ["r²SCAN+rVV10 single point with band energies, 5 runs (8 atoms, 48 k-points): from 10 s (bands at 260 k-points) to 23 s (bands at 320 k-points) on 16 vCPUs, summing to 90 s.", "BoltzTraP2, band interpolation and Boltzmann transport (8 atoms, 7 bands, 590 irreducible k-points): 8 s on 4 vCPUs (AMD EPYC).", "Together these used 25 vCPU-minutes."]}}